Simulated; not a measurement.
{"formula": "Zr7Co3", "space_group": "P6_3mc", "property": "plasma frequency and Fermi velocity", "method": {"name": "r²SCAN", "program": "The DFT code and BoltzTraP2 26.3.1", "known_error": "In our tests on 28 metals, its plasma frequencies missed the measured ones by 13% in the median and were mostly too high, most of all in the magnets Fe and FeSn, at 1.7 and 2.6 times the measured."}, "notes": ["BoltzTraP2 interpolated the bands from 816 irreducible k-points. The sums over the Fermi surface are at 300 K, without spin–orbit coupling. The plasma frequency is Drude's, unscreened. All electrons are taken to have one mean free path λ, which isn't calculated. Correlations that make electrons heavier are left out.", "The remaining notes are on the crystal's structure and ground state.", "r²SCAN puts the magnetic metals Cr, Fe and Co too low in energy beside many of their compounds, so one that has been made can seem unstable, most of all where that element is among its competing phases."], "values": {"plasma_frequency_eV": 1.69, "rms_fermi_velocity_1e5_m_per_s": 1.54, "resistivity_times_mean_free_path_1e-16_ohm_m2": 28.5, "lowest_plasma_frequency_eV": 1.63, "highest_plasma_frequency_eV": 1.72, "resistivity_times_mean_free_path_along_best_axis_1e-16_ohm_m2": 25.7, "resistivity_times_mean_free_path_along_worst_axis_1e-16_ohm_m2": 30.1}, "structure": {"cell": {"a": 8.901, "c": 5.601}, "sites": [["Zr", "2b", "1/3", "2/3", 0], ["Zr", "6c", 0.1298, 0.8702, 0.2024], ["Zr", "6c", 0.4616, 0.5384, 0.5084], ["Co", "6c", 0.1889, 0.8111, 0.7552]], "relaxed_in": "r²SCAN", "starting_structure": "a calculated one from the Alexandria database"}, "ground_state": {"method": "r²SCAN", "program": "dft", "energy_above_hull_meV_per_atom": 29, "magnetic_order": "none"}, "notes_on_the_results": {"notes": ["The plasma frequency is 1.72 eV in the ab plane and 1.63 along c, with a root mean square of 1.69. On their own k-mesh, these sums have 0.89 states per eV and atom at the Fermi level.", "The resistivity times λ is 30.1 × 10⁻¹⁶ Ω m² in the ab plane and 25.7 along c, with a harmonic mean of 28.5."]}, "run_times": {"this_property": ["r²SCAN single point with band energies, 10 runs (20 atoms, 175 k-points): from 40 s (bands at 70 k-points) to 4.5 min (bands at 320 k-points) on 16 vCPUs, summing to 24 min.", "BoltzTraP2, band interpolation and Boltzmann transport, 5 runs (20 atoms, 15 bands): from 3 s (30 irreducible k-points) to 11 s (816 irreducible k-points) on 4 vCPUs (AMD EPYC), summing to 27 s.", "Together these used 6.6 vCPU-hours."]}}